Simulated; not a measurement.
{"formula": "Ba2TiSnO6", "space_group": "Fm-3m", "property": "point defect", "of": {"defect": "Ba vacancy"}, "method": {"name": "HSE06 supercell at one k-point, with the atoms held where r²SCAN left them after a search in PBEsol, and corrected for its size", "program": "VASP 6.6.1, with our DFT code for the band gap and the permittivities, and pydefect 0.10.1 for the correction", "known_error": "This sort of defect wasn't checked systematically, but donors' levels deeper than 0.1 eV were 0.3 eV from measured ones on average, and anion vacancies' 0.5 eV; it binds localised holes less deeply than our study in r²SCAN, by up to 2 eV in the widest gaps."}, "notes": ["VASP then ran HSE06 on four of the defect's structures and on the perfect cell, with the atoms held. Those are the states that were stable in r²SCAN or might become so, and the hybrid hasn't tested any other charge. The valence-band top is the perfect cell's highest level, moved by r²SCAN's step from its k-point to the true top, and the gap of 4.5 eV is HSE06's by our DFT code. These values leave out spin–orbit coupling, which hardly changes the ground state's gap.", "At a charge of 0 or above, the vacancy's holes can bond the anions around it in many ways. So further starting structures brought those anions together, or moved one towards the empty site. The most promising new structures, if any, were also relaxed in r²SCAN, and count where it finds them clearly lower. A still lower one isn't ruled out.", "Only the nearest neighbours are listed, so longer bonds may be left out.", "In such a compound of Ti, HSE06's gap may be too wide as well as too narrow, and the levels' depths err with it.", "The remaining notes are on the crystal's structure and ground state.", "In a wide-gap oxide of Ti, V, Nb, Ta, Mo or W, the gap in r²SCAN is typically 0 to 15% below the measured edge of absorption, by our tests."], "caution": "Some of these results are doubtful; see the notes after them.", "values": {"host_band_gap_eV": 4.48, "stable_charges": null, "transition_levels": [{"charges": "+2/-2", "above_valence_band_eV": null, "below_conduction_band_eV": null}]}, "structure": {"cell": {"a": 8.124}, "sites": [["Ba", "8c", 0.25, 0.25, 0.25], ["Ti", "4a", 0, 0, 0], ["Sn", "4b", 0.5, 0.5, 0.5], ["O", "24e", 0.2441, 0, 0]], "relaxed_in": "r²SCAN", "starting_structure": "a calculated one from the Alexandria database"}, "ground_state": {"method": "r²SCAN", "program": "our DFT code", "energy_above_hull_meV_per_atom": 0, "magnetic_order": "none"}, "notes_on_the_results": {"notes": ["Charges from +2 to −2 were calculated, in a supercell of 60 atoms whose images lie 9.9 Å apart. There, at one mean-value k-point, away from Γ, VASP relaxed 27 defect structures with PBEsol, and then, with r²SCAN, the best at each charge that the defect held. A relaxation stops, often at its first step in the second functional, once it is predicted to gain under 4 meV more in the first or 8 meV in the second, and that gain is counted. One that runs out of steps may have up to 50 meV left. The size correction (after Kumagai and Oba) uses a static permittivity of 30.", "As the Fermi level rises through the gap, the defect's charge seems to go from +2 to −2. (+2/−2) isn't settled: at a charge of +1, its electron might trap itself in so polar a crystal, and no distortion that would trap it was calculated. Whatever that state's energy, the charges +2 and 0 cross 0.75 eV above the valence-band top and 3.73 eV below the conduction-band bottom. The charge of −2 may not be stable at all, since the state at a charge of +1 may lie lower.", "Counting from the valence-band top, the study from r²SCAN's energies, in the same gap, has (+2/−1) unsettled at 0.52 eV; (−1/−2) at 0.69 eV. That study's energy at a charge of −1 isn't plain r²SCAN's, whose self-interaction tends to spread a carrier. The trapped hole's energy is taken from its orbital, as calculated in the same structure without that carrier.", "At a charge of −2, its 12 nearest O (at first 2.87 Å away) move about 0.05 Å outwards. At a charge of +2, one O atom nearby moves 1.8 Å towards the site, and then has 2 O at 1.49 Å.", "At a charge of +2, HSE06 leaves a force of 1.1 eV/Å, net of any in the perfect cell, on an atom, so that state might gain up to some tenths of an eV by relaxing. With self-interaction taken out, the study in r²SCAN traps a hole 0.69 eV from the valence-band top, at a charge of −1. Methods can differ by half an eV or more on such a carrier, even on one structure.", "These further numbers aren't settled. By HSE06's own states, at +2, 0, −1 and −2, (+2/−2) lies 0.66 eV above the valence-band top.", "The study in r²SCAN has these doubts, which the hybrid hasn't tested. With the Fermi level at the conduction-band bottom, Sn on Ba's site and a distant vacancy of Sn together cost 1.7 eV less, so there this vacancy may turn into such a pair."]}, "run_times": {"this_property": ["Our DFT code, HSE06 single point (10 atoms, 4×4×4 k-mesh): 8 s on 16 vCPUs (AMD EPYC).", "Our DFT code, r²SCAN single point with band energies (10 atoms, 5×5×5 k-mesh, bands at 4 k-points): 8 s on 4 vCPUs (Intel Xeon).", "Our DFT code, r²SCAN DFPT Γ-point phonons, permittivity and Born charges with their ground state (10 atoms, 4×4×4 k-mesh, further k-points of its own for the field's response): 24 s on 4 vCPUs (AMD EPYC).", "pydefect, finite-size charge corrections, 32 runs: 1 to 4 s each on 4 vCPUs (AMD EPYC), summing to 73 s.", "Its runs, timed or not, include those on the perfect crystal, and the semilocal search for the defect's structures."]}}